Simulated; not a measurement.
{"series": "An insertion into one of a surface atom's bonds (the surface: Ge(110), with one H on each top Ge atom; the site: 1; the bond: to *GeH (a chain bond); the atom's end groups: H; the atom's bonds to the solid: 3)", "what_changes": "the etchant", "about": "These values are gathered from the members' own records, and the series may have further members that aren't given here. A pair of members is compared in the methods that have both. The methods disagree on it if two put it in opposite orders, each by more than any stated margin, and it's otherwise too close to tell if one is within that margin. Signs are counted likewise. A percentage is null where the mean size is within the margin. Agreement between methods doesn't show that they're right.", "quantities": [{"quantity": "the adsorption energy, in eV", "methods_and_checks": [{"for": ["CF₂"], "about": "Plane-wave PAW DFT on slabs in VASP 6.6.1, with no zero-point terms. A learned potential proposed the structures, r²SCAN+rVV10 converged them, and any other method is a single point on those. Where 17 saddles from the same search were set against experiments, mostly for small molecules on silicon and metals, r²SCAN+rVV10's energy from the gas was off by 0.38 eV on average (70% of their mean size), and too low in 16. Against seven measured activation energies of eliminations from silanes, halodisilanes and germanes in the gas, r²SCAN+rVV10 with zero-point terms was off by 0.18 eV on average (8%), and missed our mark on the changes between like reactions (0.28 eV off, or about 100% of their mean size). On those molecules ωB97M-V (7%) and CCSD(T) (5%) met our marks. These checks, and any counts of repeated searches, are from calculations in our DFT code, another code. The quickest 26 of 28 steps that were searched afresh in both codes had the same sort of outcome, though in one a search found only a part of the path. Their r²SCAN+rVV10 barriers and other energies differed by a mean 0.018 eV (under 2%), and by at most 0.05 eV but for two reaction energies (0.13 and 0.28 eV), whose searches probably found different products. The other 2 weren't compared. RPBE has no dispersion term, so can put a state that dispersion binds, as it does a large adsorbed molecule, far too high. The methods' agreement is therefore also counted without it. A value “on a cluster” is a hybrid's on the slab, corrected to the named method on a cluster that is cut from it, and so isn't independent of that hybrid's."}, {"for": ["N₂O"], "about": "Plane-wave PAW DFT on slabs in VASP 6.6.1, with no zero-point terms. A learned potential proposed the structures, r²SCAN+rVV10 converged them, and any other method is a single point on those. Where 17 saddles from the same search were set against experiments, mostly for small molecules on silicon and metals, r²SCAN+rVV10's energy from the gas was off by 0.38 eV on average (70% of their mean size), and too low in 16. Against seven measured activation energies of eliminations from silanes, halodisilanes and germanes in the gas, r²SCAN+rVV10 with zero-point terms was off by 0.18 eV on average (8%), and missed our mark on the changes between like reactions (0.28 eV off, or about 100% of their mean size). On those molecules ωB97M-V (7%) and CCSD(T) (5%) met our marks. These checks, and any counts of repeated searches, are from calculations in our DFT code, another code. The quickest 26 of 28 steps that were searched afresh in both codes had the same sort of outcome, though in one a search found only a part of the path. Their r²SCAN+rVV10 barriers and other energies differed by a mean 0.018 eV (under 2%), and by at most 0.05 eV but for two reaction energies (0.13 and 0.28 eV), whose searches probably found different products. The other 2 weren't compared. RPBE has no dispersion term, so can put a state that dispersion binds, as it does a large adsorbed molecule, far too high. The methods' agreement is therefore also counted without it."}], "members": [{"member": "CF₂", "note": "Its own record lists a doubt.", "r²SCAN+rVV10": -0.17, "HSE06-D3(BJ)": -0.14, "rev-vdW-DF2": -0.15, "RPBE": 0.07, "ωB97M-V on a cluster": -0.14}, {"member": "N₂O", "r²SCAN+rVV10": -0.15, "HSE06-D3(BJ)": -0.14, "rev-vdW-DF2": -0.14, "RPBE": 0.06}], "agreement": {"margin": 0.03, "all methods but RPBE and ωB97M-V on a cluster": {"on_each_member's_sign": {"agree": 2, "disagree": 0}, "on_each_pair's_order": {"agree": 0, "disagree": 0, "too_close_to_tell": 1}}, "all methods": {"on_each_member's_sign": {"agree": 0, "disagree": 2}, "on_each_pair's_order": {"agree": 0, "disagree": 0, "too_close_to_tell": 1}}, "HSE06-D3(BJ) against r²SCAN+rVV10": {"on_each_member's_sign": {"agree": 2, "disagree": 0}, "on_each_pair's_order": {"agree": 0, "disagree": 0, "too_close_to_tell": 1}, "mean_difference": 0.02, "mean_absolute_difference_as_percent_of_the_mean_size": 12.5, "mean_absolute_difference_in_changes_between_members_as_percent_of_their_mean_size": null}, "rev-vdW-DF2 against r²SCAN+rVV10": {"on_each_member's_sign": {"agree": 2, "disagree": 0}, "on_each_pair's_order": {"agree": 0, "disagree": 0, "too_close_to_tell": 1}, "mean_difference": 0.015, "mean_absolute_difference_as_percent_of_the_mean_size": 9.4, "mean_absolute_difference_in_changes_between_members_as_percent_of_their_mean_size": null}, "RPBE against r²SCAN+rVV10": {"on_each_member's_sign": {"agree": 0, "disagree": 2}, "on_each_pair's_order": {"agree": 0, "disagree": 0, "too_close_to_tell": 1}, "mean_difference": 0.225, "mean_absolute_difference_as_percent_of_the_mean_size": 140.6, "mean_absolute_difference_in_changes_between_members_as_percent_of_their_mean_size": null}}}, {"quantity": "the reaction energy, in eV", "methods_and_checks": [{"for": ["CF₂"], "about": "Plane-wave PAW DFT on slabs in VASP 6.6.1, with no zero-point terms. A learned potential proposed the structures, r²SCAN+rVV10 converged them, and any other method is a single point on those. Where 17 saddles from the same search were set against experiments, mostly for small molecules on silicon and metals, r²SCAN+rVV10's energy from the gas was off by 0.38 eV on average (70% of their mean size), and too low in 16. Against seven measured activation energies of eliminations from silanes, halodisilanes and germanes in the gas, r²SCAN+rVV10 with zero-point terms was off by 0.18 eV on average (8%), and missed our mark on the changes between like reactions (0.28 eV off, or about 100% of their mean size). On those molecules ωB97M-V (7%) and CCSD(T) (5%) met our marks. These checks, and any counts of repeated searches, are from calculations in our DFT code, another code. The quickest 26 of 28 steps that were searched afresh in both codes had the same sort of outcome, though in one a search found only a part of the path. Their r²SCAN+rVV10 barriers and other energies differed by a mean 0.018 eV (under 2%), and by at most 0.05 eV but for two reaction energies (0.13 and 0.28 eV), whose searches probably found different products. The other 2 weren't compared. RPBE has no dispersion term, so can put a state that dispersion binds, as it does a large adsorbed molecule, far too high. The methods' agreement is therefore also counted without it. A value “on a cluster” is a hybrid's on the slab, corrected to the named method on a cluster that is cut from it, and so isn't independent of that hybrid's."}, {"for": ["N₂O"], "about": "Plane-wave PAW DFT on slabs in VASP 6.6.1, with no zero-point terms. A learned potential proposed the structures, r²SCAN+rVV10 converged them, and any other method is a single point on those. Where 17 saddles from the same search were set against experiments, mostly for small molecules on silicon and metals, r²SCAN+rVV10's energy from the gas was off by 0.38 eV on average (70% of their mean size), and too low in 16. Against seven measured activation energies of eliminations from silanes, halodisilanes and germanes in the gas, r²SCAN+rVV10 with zero-point terms was off by 0.18 eV on average (8%), and missed our mark on the changes between like reactions (0.28 eV off, or about 100% of their mean size). On those molecules ωB97M-V (7%) and CCSD(T) (5%) met our marks. These checks, and any counts of repeated searches, are from calculations in our DFT code, another code. The quickest 26 of 28 steps that were searched afresh in both codes had the same sort of outcome, though in one a search found only a part of the path. Their r²SCAN+rVV10 barriers and other energies differed by a mean 0.018 eV (under 2%), and by at most 0.05 eV but for two reaction energies (0.13 and 0.28 eV), whose searches probably found different products. The other 2 weren't compared. RPBE has no dispersion term, so can put a state that dispersion binds, as it does a large adsorbed molecule, far too high. The methods' agreement is therefore also counted without it."}], "members": [{"member": "CF₂", "note": "Its own record lists a doubt.", "r²SCAN+rVV10": -1.31, "HSE06-D3(BJ)": -1.22, "rev-vdW-DF2": -1.15, "RPBE": -0.5, "ωB97M-V on a cluster": -1.11}, {"member": "N₂O", "r²SCAN+rVV10": -2.31, "HSE06-D3(BJ)": -2.32, "rev-vdW-DF2": -2.09, "RPBE": -1.83}], "agreement": {"margin": 0.03, "all methods but RPBE and ωB97M-V on a cluster": {"on_each_member's_sign": {"agree": 2, "disagree": 0}, "on_each_pair's_order": {"agree": 1, "disagree": 0}}, "all methods": {"on_each_member's_sign": {"agree": 2, "disagree": 0}, "on_each_pair's_order": {"agree": 1, "disagree": 0}}, "HSE06-D3(BJ) against r²SCAN+rVV10": {"on_each_member's_sign": {"agree": 2, "disagree": 0}, "on_each_pair's_order": {"agree": 1, "disagree": 0}, "mean_difference": 0.04, "mean_absolute_difference_as_percent_of_the_mean_size": 2.8, "mean_absolute_difference_in_changes_between_members_as_percent_of_their_mean_size": 10.0}, "rev-vdW-DF2 against r²SCAN+rVV10": {"on_each_member's_sign": {"agree": 2, "disagree": 0}, "on_each_pair's_order": {"agree": 1, "disagree": 0}, "mean_difference": 0.19, "mean_absolute_difference_as_percent_of_the_mean_size": 10.5, "mean_absolute_difference_in_changes_between_members_as_percent_of_their_mean_size": 6.0}, "RPBE against r²SCAN+rVV10": {"on_each_member's_sign": {"agree": 2, "disagree": 0}, "on_each_pair's_order": {"agree": 1, "disagree": 0}, "mean_difference": 0.645, "mean_absolute_difference_as_percent_of_the_mean_size": 35.6, "mean_absolute_difference_in_changes_between_members_as_percent_of_their_mean_size": 33.0}}}]}